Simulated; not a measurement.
{"formula": "Y2Ni2Ge", "space_group": "C2/c", "property": "Bader charges", "method": {"name": "r²SCAN, with Bader's analysis of the density", "program": "our DFT code", "known_error": "In our tests on over 100 crystals, our DFT code's and VASP's mean charges of an element differed by 0.01 e in the median, and by about 0.3 e at most, in perchlorates, where our DFT code's match a calculation with all the electrons."}, "notes": ["A Bader charge is not an oxidation state: in a salt it's usually smaller, and in an alloy it also counts how the atoms share the space.", "Our own script averages the atoms' charges, and gives any maximum of the density on a bond between two like atoms of a non-metal or metalloid to those atoms.", "Electrons between the atoms, as in an electride, count as an atom's unless the density has a maximum there."], "values": {"mean_charges_e": {"Y": 1.55, "Ni": -1.02, "Ge": -1.07}, "mean_basin_volumes_Å3": {"Y": 15.7, "Ni": 18.2, "Ge": 22.8}}, "structure": {"cell": {"a": 9.166, "b": 5.336, "c": 7.631, "beta": 103.68}, "sites": [["Y", "8f", 0.15, 0.1411, 0.1509], ["Ni", "8f", 0.1338, 0.3661, 0.4984], ["Ge", "4e", 0, 0.6464, 0.25]], "relaxed_in": "r²SCAN", "starting_structure": "a calculated one from the Alexandria database"}, "ground_state": {"method": "r²SCAN", "program": "our DFT code", "energy_above_hull_meV_per_atom": 56, "magnetic_order": "none"}, "run_times": {"this_property": ["Our DFT code, r²SCAN single point with Bader charges (10 atoms, 540 k-points): 12 s on 16 vCPUs (AMD EPYC)."]}}